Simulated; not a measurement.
{"formula": "La2Ir4GaSb3", "space_group": "P-4m2", "property": "Bader charges", "method": {"name": "r²SCAN, with Bader's analysis of the density", "program": "our DFT code", "known_error": "In our tests on over 100 crystals, our DFT code's and VASP's mean charges of an element differed by 0.01 e in the median, and by about 0.3 e at most, in perchlorates, where our DFT code's match a calculation with all the electrons."}, "notes": ["Sites are numbered by element in the order of the structure's list, and are given only where an element's atoms differ by 0.05 e or more.", "A Bader charge is not an oxidation state: in a salt it's usually smaller, and in an alloy it also counts how the atoms share the space.", "Our own script averages the atoms' charges, and gives any maximum of the density on a bond between two like atoms of a non-metal or metalloid to those atoms.", "Electrons between the atoms, as in an electride, count as an atom's unless the density has a maximum there.", "The values leave out spin–orbit coupling."], "values": {"mean_charges_e": {"La": 1.61, "Ir": -1.16, "Ga": 0.44, "Sb": 0.32}, "charges_of_unlike_sites_e": {"Ir1": -0.87, "Ir2": -0.87, "Ir3": -1.45}, "mean_basin_volumes_Å3": {"La": 21.4, "Ir": 23.4, "Ga": 14.2, "Sb": 19.8}}, "structure": {"cell": {"a": 4.401, "c": 10.837}, "sites": [["La", "2g", 0, 0.5, 0.2588], ["Ir", "1a", 0, 0, 0], ["Ir", "1b", 0.5, 0.5, 0], ["Ir", "2g", 0, 0.5, 0.626], ["Ga", "1c", 0.5, 0.5, 0.5], ["Sb", "1d", 0, 0, 0.5], ["Sb", "2g", 0, 0.5, 0.8633]], "relaxed_in": "r²SCAN", "starting_structure": "a calculated one from the Alexandria database"}, "ground_state": {"method": "r²SCAN", "program": "our DFT code", "energy_above_hull_meV_per_atom": 21, "magnetic_order": "none"}, "run_times": {"this_property": ["Our DFT code, r²SCAN single point with Bader charges (10 atoms, 432 k-points): 44 s on 4 vCPUs (AMD EPYC)."]}}